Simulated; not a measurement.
{"formula": "CsBa2Nb3O10", "space_group": "P4/mmm", "property": "Seebeck coefficient against doping and temperature", "of": {"carriers": "electrons"}, "method": {"name": "Boltzmann equation at a constant relaxation time, on r²SCAN's bands with spin–orbit coupling", "program": "The DFT code and BoltzTraP2 26.3.1", "known_error": "In our only tests with gaps over 1 eV in r²SCAN, on three oxides and TiCoSb, whose gaps reach 2.2 eV, it fell short of all 14 measured coefficients, typically by a third. Our checks add no k-points between the lines that a note describes, so a value can occasionally be off by several times what they show, above all where many bands cross near an edge, as in a supercell."}, "notes": ["Each mass is that of one parabolic band with as many electrons and the same conductivity or Seebeck coefficient.", "While one sign of carrier conducts, the coefficient depends on how the relaxation time changes with energy, and not on its length. The second set of values has scattering in proportion to the density of states, which in doped crystals missed measurements by more, nearly always falling short, and sometimes had the wrong sign.", "The highest power factor is sought among the dopings of 10¹⁷ to 10²¹ per cm³ that give the coefficient the carriers' own sign, and leave the Fermi level within 0.5 eV of the gap.", "Doping only moves the Fermi level in the static crystal's bands, which is crude at 10²¹ per cm³. Phonon drag and polarons are left out, and whether the crystal can be so doped or so heated isn't calculated.", "The remaining notes are on the crystal's structure and ground state.", "The gap in r²SCAN is typically 20 to 30% too narrow, by our tests."], "caution": "Some of these results are doubtful; see the notes after them.", "values": {"net_doping_per_cm3": [1e+18, 1e+19, 1e+20, 1e+21], "seebeck_coefficient_microvolt_per_K": {"300 K": [-432, -234, -57, null], "600 K": [-492, -294, -102, null], "900 K": [-528, -330, -137, null]}, "seebeck_coefficient_with_scattering_by_density_of_states_microvolt_per_K": {"300 K": [-429, -231, -53, null], "600 K": [-487, -288, -96, null], "900 K": [-519, -320, -123, null]}, "seebeck_coefficient_by_axis_microvolt_per_K": {"a": {"300 K": [-432, -234, -57, null], "600 K": [-492, -294, -102, null], "900 K": [-528, -330, -137, null]}, "c": {"300 K": [null, null, null, null], "600 K": [null, null, null, null], "900 K": [null, null, null, null]}}, "conductivity_over_relaxation_time_1e18_per_ohm_m_s": {"300 K": [0.061, 0.61, 5.8, null], "600 K": [0.06, 0.59, 5.7, null], "900 K": [0.058, 0.58, 5.6, null]}, "conductivity_over_relaxation_time_by_axis_1e18_per_ohm_m_s": {"a": {"300 K": [0.092, 0.92, 8.7, null], "600 K": [0.089, 0.89, 8.6, null], "900 K": [0.087, 0.86, 8.3, null]}, "c": {"300 K": [null, null, null, null], "600 K": [null, null, null, null], "900 K": [null, null, null, null]}}, "undoped_seebeck_coefficient_microvolt_per_K": {"900 K": -726}, "undoped_seebeck_coefficient_with_scattering_by_density_of_states_microvolt_per_K": {"900 K": -1070}, "undoped_seebeck_coefficient_by_axis_microvolt_per_K": {"a": {"900 K": -727}, "c": {"900 K": null}}, "undoped_conductivity_over_relaxation_time_1e18_per_ohm_m_s": {"900 K": 8.4e-05}, "undoped_conductivity_over_relaxation_time_by_axis_1e18_per_ohm_m_s": {"a": {"900 K": 0.00013}, "c": {"900 K": null}}, "undoped_carriers_of_each_sign_per_cm3": {"900 K": 1200000000000000.0}, "fermi_level_above_the_conduction_band_bottom_eV": {"300 K": [-0.08, -0.01, 0.12, null], "600 K": [-0.19, -0.07, 0.11, null], "900 K": [-0.32, -0.14, 0.1, null]}, "conductivity_mass_in_electron_masses": {"300 K": [0.46, 0.46, 0.48, null], "600 K": [0.47, 0.47, 0.49, null], "900 K": [0.49, 0.49, 0.51, null]}, "seebeck_mass_in_electron_masses": {"300 K": [0.62, 0.59, 0.42, null], "600 K": [0.49, 0.48, 0.4, null], "900 K": [0.44, 0.43, 0.38, null]}, "highest_power_factor_over_relaxation_time_1e10_W_per_m_K2_s": {"300 K": 3.7, "600 K": 7.2, "900 K": 11}, "doping_at_that_power_factor_per_cm3": {"300 K": 2e+19, "600 K": 4e+19, "900 K": 7e+19}, "seebeck_coefficient_at_that_power_factor_microvolt_per_K": {"300 K": -169, "600 K": -170, "900 K": -167}, "gap_of_these_bands_eV": 1.89}, "structure": {"cell": {"a": 3.977, "c": 15.78}, "sites": [["Cs", "1a", 0, 0, 0], ["Ba", "2g", 0, 0, 0.3566], ["Nb", "1d", 0.5, 0.5, 0.5], ["Nb", "2h", 0.5, 0.5, 0.2101], ["O", "2e", 0, 0.5, 0.5], ["O", "2h", 0.5, 0.5, 0.0991], ["O", "2h", 0.5, 0.5, 0.3755], ["O", "4i", 0, 0.5, 0.2349]], "relaxed_in": "r²SCAN", "starting_structure": "a measured one from the Crystallography Open Database"}, "ground_state": {"method": "r²SCAN", "program": "dft", "energy_above_hull_meV_per_atom": 0, "magnetic_order": "none"}, "notes_on_the_results": {"notes": ["The bands have a gap of 1.89 eV, against a gap of 1.89 eV without spin–orbit coupling.", "The sums count the calculated bands' states within 1.2 eV of the band edges, with BoltzTraP2's limit on the Fermi function's argument (fd._FD_XMAX) set to 60. For the second set, our script finds the mean squared velocity at each energy in bins of 0.005 meV, on up to eight randomly shifted k-meshes.", "BoltzTraP2 interpolated the bands from 351 k-points that symmetry leaves distinct, and misses further points near the edges by about 1 meV. The crystal's lattice planes lie up to 15.8 Å apart, so each k-point near a band edge was put on a line of 16 across the zone, at right angles to those planes. As a check, the sums were repeated with lines of half as many, and with a Fourier series that is smoother from one line to the next, each time with other random shifts. That changes the given tables of Seebeck coefficients and conductivities by 3% or less, with a coefficient's size taken as at least 86 μV/K and at most 500. Any that it changes by over 5%, or doesn't give, is null, as is an axis's coefficient wherever its conductivity is. So is any mass or power factor that rests on one, or itself changes by over 10%, or whose best doping isn't settled.", "The undoped values hang on the gap, and the coefficient above all on the assumption that electrons and holes have the same relaxation time. At 900 K they hold only for a perfect crystal, since a real one's defects can outnumber so few carriers. At 300 and 600 K so few carriers cross the gap that they aren't given.", "A Seebeck coefficient is also null where the Fermi level would lie over 0.5 eV beyond the gap, which wasn't calculated.", "The values without an axis are for grains of all orientations side by side. It can conduct under 5% as well along c as it does at best, so the coefficient there is of little use."]}, "run_times": {"this_property": ["r²SCAN+SOC single point with band energies, 3 runs (16 atoms, 32 k-points): from 11 s (bands at 30 k-points) to 28 s (bands at 73 k-points) on 16 vCPUs (AMD EPYC), summing to 52 s.", "r²SCAN+SOC single point with band energies, 2 runs (16 atoms, 32 k-points, bands at 129 k-points): 61 to 95 s each on 16 vCPUs (Intel Xeon).", "BoltzTraP2, band interpolation and Boltzmann transport, 3 runs (16 atoms, 15 bands): from 18 s (191 irreducible k-points) to 31 s (351 irreducible k-points) on 4 vCPUs (AMD EPYC), summing to 73 s.", "Together these used 60 vCPU-minutes."]}}